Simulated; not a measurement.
{"formula": "Ni2CoS3", "space_group": "P3m1", "property": "magnetic ground state among collinear orders", "method": {"name": "r²SCAN", "program": "dft", "known_error": "On metals of V to Ni other than oxides and halides in our tests, it told rightly whether a magnet has a net moment or is an antiferromagnet in 82 of 96, made strong magnets' net moments 14% too large on average, and gave moments to 13 of 22 that have no magnetic order. Its competing phases and elements may have used any of our builds. Put on one zero, their energies agreed within 0.13 meV per atom in nine of ten, but about one magnetic run in fifty ended in another state."}, "notes": ["The moments are spins alone, and a site's is that within a sphere whose radius is about 0.4 of its atom's shortest bond.", "A label such as Ni1 counts that element's sites, in the structure's order.", "Plain r²SCAN's moments in the antiferromagnetic metals that we tested were about right where the measured ones are large, but 1 to 2 μB too high where those are about 2 μB or less. Plain r²SCAN also gives moments, small or large, to many metals that have no magnetic order.", "Without a U, r²SCAN can turn an insulating sulfide or selenide with moments into a metal, as r²SCAN did GaV₄S₈ in our tests, though most such metals had no gap in HSE06 either."], "caution": "Some of these results are doubtful; see the notes after them.", "values": {"magnetic_order": "antiferromagnetic", "kind_of_order_is_decided_in_this_method": true, "net_moment_μB_per_formula_unit": 0.0, "site_moments_μB": {"Ni1": [0.54, -0.54], "Ni2": [0.81, -0.81], "Co": [2.05, -2.05], "S1": [0.05, -0.05], "S2": [0.05, -0.05]}, "list_of_orders": [{"order": "the ground state's order (spins opposed in none of the Ni2–Ni2 pairs at 3.58 Å, all of the Co–Ni2 pairs at 3.67 Å and none at 6.07 Å)", "energy_meV_per_magnetic_atom": -6.1}, {"order": "spins opposed in 2/3 of the Ni2–Ni2 pairs at 3.58 Å, 1/3 of the Co–Ni2 pairs at 3.67 Å and 2/3 at 6.07 Å (0.5 μB on Ni)", "energy_meV_per_magnetic_atom": -4.1}, {"order": "spins opposed in 2/3 of the Ni2–Ni2 pairs at 3.58 Å, 2/3 of the Co–Ni2 pairs at 3.67 Å and 1/3 at 6.07 Å (0.2 to 0.5 μB on Ni)", "energy_meV_per_magnetic_atom": -0.6}, {"order": "parallel spins on Co with Ni2 opposed (0.3 to 0.7 μB on Ni)", "energy_meV_per_magnetic_atom": 0}]}, "structure": {"cell": {"a": 3.66, "c": 8.49}, "sites": [["Ni", "1a", 0, 0, 0], ["Ni", "1b", "1/3", "2/3", 0.3279], ["Co", "1c", "2/3", "1/3", 0.682], ["S", "1a", 0, 0, 0.2578], ["S", "1b", "1/3", "2/3", 0.5869], ["S", "1c", "2/3", "1/3", 0.9395]], "relaxed_in": "r²SCAN", "starting_structure": "a calculated one from the Alexandria database"}, "ground_state": {"method": "r²SCAN", "program": "dft", "energy_above_hull_meV_per_atom": 61}, "notes_on_the_results": {"notes": ["By their coarse meshes of k-points, the list's energies can be several meV off.", "Spins are opposed in all of the Co–Ni1 pairs at 3.43 Å and in all of the Ni1–Ni2 pairs at 3.49 Å. The spins form alternating (001) layers, 2.7 to 3.0 Å apart.", "This is the lowest state found from 18 collinear starts. The list's distances and energies, per Ni or Co atom, are from rougher runs with fewer k-points, on the structure relaxed from parallel spins. With the two compared states relaxed and with the full k-points, this state lies 30 meV per Ni or Co atom below the state whose large Co spins are parallel. The list leaves out further states, from −0.4 up.", "This order ends lower than in the list, after a relaxation that strains the crystal by up to 3.0% and shifts atoms by up to 0.07 Å."]}}